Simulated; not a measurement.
{"formula": "NpBr3", "space_group": "P6_3/m", "property": "effective masses", "method": {"name": "r²SCAN+rVV10 without spin–orbit coupling or phonons, as the bare bands' conductivity masses, averaged over each edge's carriers at 300 K", "program": "The DFT code and BoltzTraP2 26.3.1"}, "notes": ["A carrier's mass is the harmonic mean over directions.", "The distance to the next band is the least at one k-point, among the states within 0.1 eV of the edge.", "The moments are held in their order, which a real crystal may have lost at 300 K. Another order, even of nearly the same energy, can halve or double a heavy mass.", "Values are capped at 50 mₑ. A heavier mass is only rough, and the interpolation's noise can make it far too light.", "In reality an actinide's 5f bands are much changed by spin–orbit coupling and by correlation, which are left out, so the figures for any edge that is made of them are only a rough guide.", "The remaining notes are on the crystal's structure and ground state.", "A partly filled 5f shell has several states in r²SCAN, and a calculation can end in one that is up to 0.1 eV per atom above the lowest, with another gap and another ranking of the magnetic orders.", "The ground state's moments on neptunium are the spins alone, without the orbital moments that spin–orbit coupling brings. The real moments on neptunium, and their order, may be quite different, or they may vanish.", "r²SCAN puts the filled 5f levels of neptunium too high and the empty ones too low, so the real gap may be much wider than r²SCAN's, as it was by 1.5 to 2 eV in our tests of three dioxides.", "With spin–orbit coupling a gap in r²SCAN+rVV10 is usually too narrow, so it needn't be nearer the real one than the gap without.", "r²SCAN+rVV10 can choose the wrong magnetic order, or give one to a crystal that really has none."], "caution": "Some of these results are doubtful; see the notes after them.", "structure": {"cell": {"a": 7.901, "c": 4.406}, "sites": [["Np", "2c", "1/3", "2/3", 0.25], ["Br", "6h", 0.3845, 0.0852, 0.25]], "relaxed_in": "r²SCAN+rVV10", "starting_structure": "a measured one from the Crystallography Open Database"}, "values": {"electron_mass_mₑ": "over 50", "electron_masses_by_direction_mₑ": {"in the ab plane": "over 50", "along c": 45}, "electron_density_of_states_mass_mₑ": 30, "effective_density_of_conduction_states_at_300_K_per_cm3": 4.2e+21, "distance_to_the_next_conduction_band_of_its_spin_eV": 0.0, "hole_mass_mₑ": 38, "hole_masses_by_direction_mₑ": {"in the ab plane": "over 50", "along c": 22}, "hole_density_of_states_mass_mₑ": 24, "effective_density_of_valence_states_at_300_K_per_cm3": 3e+21, "distance_to_the_next_valence_band_of_its_spin_eV": 0.0}, "ground_state": {"method": "r²SCAN+rVV10", "program": "dft", "energy_above_hull_meV_per_atom": 0, "magnetic_order": "antiferromagnetic", "kind_of_order_is_decided_in_this_method": false}, "notes_on_the_results": {"notes": ["Electrons: 88 mₑ in the ab plane and 44.9 along c, with a harmonic mean of 67. Their density-of-states mass, with all bands and valleys, is 30.3 mₑ. At the edge's own wavevector, the next band of its spin lies 0.04 eV higher. Among the states within 0.1 eV of the edge, that vertical distance falls to zero.", "Holes: 60 mₑ in the ab plane and 21.5 along c, with a harmonic mean of 37.5. Their density-of-states mass, with all bands and valleys, is 24.1 mₑ. At the edge's own wavevector, the next band of its spin lies 0.05 eV lower. Among the states within 0.1 eV of the edge, that vertical distance falls to zero.", "The gap of these bands, 1.97 eV, is well under HSE06's, 3.64, so their edges may be other states than the real ones, or have other shapes.", "The magnetic cell is twice as large as the crystal's primitive cell. That folds the bands, so the next band can be the same one, brought from another wavevector.", "A check of the slopes at some points suggests that the interpolation makes the electrons about 12% too heavy.", "The remaining notes are on the crystal's structure and ground state.", "In its magnetic order, a distortion shifts atoms by up to 0.04 Å, which is averaged out in the structure that is given.", "Its orders lie further apart than couplings of spins could put them, mostly by their fillings of the 5f orbitals, so the order is in doubt."], "on_the_method": {"known_error": "We have no test on magnets or on bands as narrow as its electrons' and holes', whose masses depend strongly on the functional, and whose real carriers often hop as small polarons."}}, "run_times": {"this_property": ["r²SCAN+rVV10 single point with band energies, 4 runs (16 atoms, 96 k-points, spin-polarised): from 56 s (bands at 52 k-points) to 2.5 min (bands at 320 k-points) on 16 vCPUs (AMD EPYC), summing to 6.9 min.", "BoltzTraP2, band interpolation and Boltzmann transport (16 atoms, 28 bands, 40 irreducible k-points): 5 s on 4 vCPUs (AMD EPYC).", "Together these used 1.8 vCPU-hours."]}}